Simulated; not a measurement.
{"property": "binding energies and charge levels of a defect pair", "host": "α-quartz SiO₂", "formula": "SiO2", "space_group": "P3_221", "defect": "Al on a site of Si next to B on a site of Si", "symbol": "Al_Si–B_Si", "method": "The defects' values and the gaps are calculated by DFT, and not measured. The main ones are the hybrid HSE06's, with PBE0's and r²SCAN's beside them where those were obtained. The program is the DFT code, a plane-wave PAW code, at 420 eV, with one mean-value k-point in each supercell. In every functional the cell is held at r²SCAN's lattice, and the host's sites and the distances between them are r²SCAN's. At each charge r²SCAN relaxed many starts in the small cell (sites, bonds made or broken, spins and random moves), and the best of those in the main cell. HSE06 then relaxed the best few at the charges that might be stable, with further starts where a carrier might settle on one atom. PBE0, whose gap is wider, relaxed HSE06's lowest states again. Charged cells have Kumagai and Oba's correction (Phys. Rev. B 89, 195205), by our own code, with the static permittivity. Band edges are the perfect crystal's in the same functional, a hybrid's from a coarse mesh plus r²SCAN's change to a fine one, and they aren't shifted to the measured gap. As a check of the size, r²SCAN's lowest structures were relaxed again in the large cell. There is no spin–orbit coupling, dispersion term or vibrational energy. Each run's spin is collinear and fixed. Open shells with no net spin were tried only on dangling bonds in a covalent crystal, or where some moments had turned over by themselves. Holes on separate anions were mostly tried only with parallel spins, so their net spin is undecided.", "known_error": "Against 60 measured levels of pairs, most of them in Si and none a deep one in an oxide, this method's HSE06 missed by 0.09 eV on average and by at most 0.42, so close levels or spins may be in the wrong order, and 14 of the 60 came out metastable or at or beyond a band's edge. Against 18 measured binding energies HSE06 missed by 0.21 eV on average and by at most 0.74, nearly always binding too strongly. Other functionals' values weren't checked against measurements. Levels in wide-gap oxides and nitrides are probably less sure, since they move with the share of exact exchange. The large cell moved about 95% of r²SCAN's levels and bindings by 0.09 eV or less, though it tends to move a layered host's further. Searching 61 defects again, with three times the random moves, found a lower state in HSE06 for 5 of them, by 0.2 to 0.5 eV, and at 7 of 183 stable charges.", "definitions": "The two parts are nearest neighbours of their kinds of site, and an interstitial lies beside its partner or on an atom beside it. A binding energy is the separate parts' energy less the pair's, so it's positive where they attract. At a fixed charge the parts share it in the cheapest way that their counted states allow, which may leave a hole (h⁺) or an electron (e⁻) to the crystal. At a given Fermi level each has its own stable charge, and electrons come and go at that level. A neutral defect is the lowest of its neutral state and its charged ones with their carriers given to the crystal, at the band's edge or self-trapped. Each charge has the lowest sites, shape and spin that were found for it, so a level may join states on unlike sites. Levels are thermodynamic. Stable charges, structures and unlabelled values are HSE06's. A level at or just beyond an edge is of a localised state, and may lie inside the real gap, above all where HSE06's is too narrow. Another functional's values are for the same charges, from its own valence band, and may lie outside its own gap. They're left out where no such state was obtained in it, or its lowest isn't counted. A state isn't counted if a carrier has over 30% of its weight spread on the far half of the atoms, so shallow, hydrogen-like levels are missing, and such a donor or acceptor shows as charged across the gap. Nor is one in which the host breaks down at an extreme charge, by joining its anions with more holes than the parts bring or by further atoms leaving their sites, though most that have a milder charge's shape do count, as do most pairs with v_O at +2. Such states weren't searched in full. A state's energy is its cell's less the perfect cell's, with its electrons exchanged at the valence band's top and no reservoir for its atoms. Its nearest atoms are in Å from its middle. An atom's moment is the spin in its share of the cell, which can be a neighbour's dangling bond's. A small v is a vacancy.", "notes_with_values_in_HSE06_unless_they_name_another_method": ["Some of these results are doubtful; see the notes after them."], "band_gap_eV": {"HSE06": 7.78, "PBE0": 8.55, "r2SCAN": 6.6}, "binding_energies": {"at_fixed_charge": [{"reaction": "Al_Si(0) + B_Si(+1) → Al_Si–B_Si(+1)", "doubt": "Undecided, since in HSE06 it would move by +1.1 eV with the rearranged states that aren't counted.", "binding_eV": {"HSE06": 1.22, "PBE0": 1.24}}, {"reaction": "Al_Si(0) + B_Si(0) → Al_Si–B_Si(0)", "binding_eV": {"HSE06": 1.3, "PBE0": 1.31, "r2SCAN": 0.66, "r2SCAN_in_the_large_cell": 0.59}}, {"reaction": "Al_Si(-1) + B_Si(0) → Al_Si–B_Si(-1)", "binding_eV": {"HSE06": 0.62, "PBE0": 0.61, "r2SCAN": 0.55, "r2SCAN_in_the_large_cell": 0.54}}, {"reaction": "Al_Si(-1) + B_Si(-1) → Al_Si–B_Si(-2)", "binding_eV": {"HSE06": -1.12, "PBE0": -1.12, "r2SCAN": -1.1, "r2SCAN_in_the_large_cell": -1.09}}], "by_fermi_level_in_HSE06": [{"fermi_level": "the valence band's top", "reaction": "Al_Si(+1) + B_Si(+1) + e⁻ → Al_Si–B_Si(+1)", "doubt": "Undecided, since in HSE06 it would move by +0.3 eV with the rearranged states that aren't counted.", "binding_eV": {"HSE06": 1.05}}, {"fermi_level": "mid-gap", "reaction": "Al_Si(-1) + B_Si(-1) → Al_Si–B_Si(-2)", "binding_eV": {"HSE06": -1.12}}, {"fermi_level": "the conduction band's bottom", "reaction": "Al_Si(-1) + B_Si(-1) → Al_Si–B_Si(-2)", "binding_eV": {"HSE06": -1.12}}], "between_neutral_defects_in_HSE06": {"binding_eV": {"HSE06": 1.3}, "with_their_carriers_in_the_crystal": []}}, "stable_charges_in_HSE06": [1, 0, -1, -2], "charge_transition_levels": [{"transition": "(+1/0)", "above_valence_band_eV": {"HSE06": 0.18, "PBE0": 0.56}, "below_conduction_band_in_HSE06_eV": 7.6}, {"transition": "(0/-1)", "above_valence_band_eV": {"HSE06": 2.01, "PBE0": 2.4, "r2SCAN": 0.96, "r2SCAN_in_the_large_cell": 0.91}, "below_conduction_band_in_HSE06_eV": 5.77}, {"transition": "(-1/-2)", "above_valence_band_eV": {"HSE06": 3.63, "PBE0": 4.03, "r2SCAN": 2.82, "r2SCAN_in_the_large_cell": 2.81}, "below_conduction_band_in_HSE06_eV": 4.15}], "parts_alone": {"Al_Si": {"stable_charges_in_HSE06": [1, 0, -1], "charge_transition_levels": [{"transition": "(+1/0)", "above_valence_band_eV": {"HSE06": 0.18, "PBE0": 0.56, "r2SCAN": -0.19, "r2SCAN_in_the_large_cell": -0.17}, "below_conduction_band_in_HSE06_eV": 7.6}, {"transition": "(0/-1)", "above_valence_band_eV": {"HSE06": 1.32, "PBE0": 1.71, "r2SCAN": 0.85, "r2SCAN_in_the_large_cell": 0.85}, "below_conduction_band_in_HSE06_eV": 6.46}]}, "B_Si": {"stable_charges_in_HSE06": [1, 0, -1], "charge_transition_levels": [{"transition": "(+1/0)", "above_valence_band_eV": {"HSE06": 0.26, "PBE0": 0.63, "r2SCAN": -0.12, "r2SCAN_in_the_large_cell": -0.11}, "below_conduction_band_in_HSE06_eV": 7.52}, {"transition": "(0/-1)", "above_valence_band_eV": {"HSE06": 1.89, "PBE0": 2.29, "r2SCAN": 1.17, "r2SCAN_in_the_large_cell": 1.18}, "below_conduction_band_in_HSE06_eV": 5.89}]}}, "states": [{"method": "HSE06", "charge": 2, "stable_for_fermi_levels_eV": null, "net_spin_μB": 2, "structure": "One O lies 0.97 Å from a 4-fold site of Si, with 1 O at 1.45 Å, 1 B at 1.50 Å and 1 Al at 1.88 Å. One B lies 0.53 Å from a 4-fold site of Si, with 3 O at 1.32 to 1.50 Å. One Al lies 0.56 Å from a 4-fold site of Si, with 4 O at 1.72 to 1.88 Å. A 2-fold site of O is empty, 1.30 Å from the O, 1.94 Å from the B and 1.30 Å from the Al. Its largest moments, in μB, are 0.48 on O, 0.44 on O, 0.40 on O and 0.39 on O.", "energy_eV": {"HSE06": 586.126}, "of_which_Kumagai_Oba_correction_eV": 1.2}, {"method": "HSE06", "charge": 1, "stable_for_fermi_levels_eV": [0.0, 0.18], "net_spin_μB": 1, "structure": "One O lies 0.98 Å from a 4-fold site of Si, with 1 O at 1.45 Å, 1 B at 1.48 Å and 1 Al at 1.92 Å. One B lies 0.51 Å from a 4-fold site of Si, with 3 O at 1.32 to 1.48 Å. One Al lies 0.53 Å from a 4-fold site of Si, with 4 O at 1.66 to 1.92 Å. A 2-fold site of O is empty, 1.29 Å from the O, 1.91 Å from the B and 1.37 Å from the Al. Its largest moments, in μB, are 0.45 on O and 0.44 on O.", "energy_eV": {"HSE06": 585.337}, "of_which_Kumagai_Oba_correction_eV": 0.292, "nearest_atoms": ["O -0.66 0.01 -0.23", "B -0.96 -0.10 1.21", "Al 1.05 0.34 -1.06", "O -1.43 -1.30 1.51", "O -0.76 0.95 1.99", "O -1.73 0.90 -0.64", "O 0.86 1.80 -1.83", "O 2.42 0.25 0.00", "O 1.59 -1.05 -1.95"], "next_state_found": {"method": "HSE06", "higher_by_eV": {"HSE06": 0.19}, "net_spin_μB": 1, "structure": "One Al lies 0.45 Å from a 4-fold site of Si, with 4 O at 1.65 to 1.94 Å. One B lies 0.54 Å from a 4-fold site of Si, with 3 O at 1.32 to 1.50 Å. Those two atoms are 3.01 Å apart. Of the host's other atoms, these have drawn together: O–O from 2.65 to 1.47 Å. Its largest moments, in μB, are 0.48 on O and 0.41 on O."}}, {"method": "HSE06", "charge": 0, "stable_for_fermi_levels_eV": [0.18, 2.01], "net_spin_μB": 0, "structure": "One Al lies between the sites, with 4 O at 1.68 to 2.04 Å. One B lies 0.60 Å from a 4-fold site of Si, with 3 O at 1.34 to 1.38 Å. One O lies 0.98 Å from a 2-fold site of O, with 1 B at 1.38 Å and 1 O at 1.42 Å. A 4-fold site of Si is empty, 1.27 Å from the Al, 3.38 Å from the B and 3.66 Å from the O. A 2-fold site of O is empty, 2.88 Å from the Al, 2.05 Å from the B and 2.05 Å from the O. The two empty sites are 1.62 Å apart.", "energy_eV": {"HSE06": 585.52}, "of_which_Kumagai_Oba_correction_eV": 0, "nearest_atoms": ["Al 1.91 0.59 -1.80", "B -1.70 0.38 0.95", "O -1.32 -0.75 1.65", "O -1.28 1.51 1.54", "O -2.39 0.38 -0.20", "O -2.10 -1.88 1.25", "O 2.80 0.60 -0.38", "O 0.72 1.79 -1.86", "O 1.30 -0.92 -2.31", "O 3.38 0.90 -3.20"], "next_state_found": {"method": "HSE06", "higher_by_eV": {"HSE06": 0.07}, "net_spin_μB": 0, "structure": "One O lies between the sites, with 1 O at 1.45 Å, 1 B at 1.46 Å and 1 Al at 2.04 Å. One B lies 0.47 Å from a 4-fold site of Si, with 3 O at 1.33 to 1.46 Å. One Al lies 0.39 Å from a 4-fold site of Si, with 4 O at 1.69 to 2.04 Å. A 2-fold site of O is empty, 1.30 Å from the O, 1.86 Å from the B and 1.42 Å from the Al."}}, {"method": "HSE06", "charge": -1, "stable_for_fermi_levels_eV": [2.01, 3.63], "net_spin_μB": 1, "structure": "One Al lies on a 4-fold site of Si, with 4 O at 1.70 to 1.84 Å. One B lies on a 4-fold site of Si, with 4 O at 1.43 to 1.53 Å. Those two atoms are 3.15 Å apart. Its largest moments, in μB, are 0.85 on O.", "energy_eV": {"HSE06": 587.528}, "of_which_Kumagai_Oba_correction_eV": 0.407, "nearest_atoms": ["Al -1.28 0.17 -0.91", "B 1.28 -0.17 0.91", "O 0.71 -1.40 1.38", "O 2.53 -0.41 0.25", "O 1.26 0.86 1.91", "O 0.39 0.46 -0.18", "O -1.07 -0.99 -2.13", "O -2.28 -0.37 0.37", "O -1.84 1.64 -1.60"], "next_state_found": {"method": "HSE06", "higher_by_eV": {"HSE06": 0.56}, "net_spin_μB": 1, "structure": "One B lies 0.66 Å from a 4-fold site of Si, with 3 O at 1.32 to 1.39 Å. One Al lies on a 4-fold site of Si, with 4 O at 1.73 to 1.74 Å. Those two atoms are 2.97 Å apart. Its largest moments, in μB, are 0.92 on O."}}, {"method": "HSE06", "charge": -2, "stable_for_fermi_levels_eV": [3.63, 7.78], "net_spin_μB": 0, "structure": "One Al lies on a 4-fold site of Si, with 4 O at 1.70 to 1.75 Å. One B lies on a 4-fold site of Si, with 4 O at 1.40 to 1.50 Å. Those two atoms are 2.90 Å apart.", "energy_eV": {"HSE06": 591.159}, "of_which_Kumagai_Oba_correction_eV": 1.559, "nearest_atoms": ["Al -1.17 0.14 -0.84", "B 1.17 -0.14 0.84", "O 0.39 0.34 -0.21", "O 0.68 -1.44 1.41", "O 2.58 -0.38 0.40", "O 1.21 0.82 2.00", "O -2.32 -0.42 0.34", "O -1.24 -1.02 -2.16", "O -1.84 1.60 -1.55"]}], "search": {"charges_tried": [-4, -3, -2, -1, 0, 1, 2], "r2SCAN_relaxations_in_the_small_cell": 379, "r2SCAN_relaxations_in_the_main_cell": 47, "HSE06_relaxations": 29}, "host_crystal": {"lattice": "relaxed in r²SCAN", "primitive_cell_Å": ["4.9208 0.0000 0.0000", "-2.4604 4.2615 0.0000", "0.0000 0.0000 5.4165"], "atoms_Å": ["Si 2.3079 0.0000 3.6110", "Si -1.1539 1.9987 1.8055", "Si 1.3064 2.2628 0.0000", "O -1.0889 3.1153 2.9720", "O 0.3069 1.7608 1.1665", "O 0.7820 3.6469 4.7775", "O 3.2424 0.6146 2.4444", "O 1.3715 1.1462 4.2499", "O 2.7673 2.5007 0.6389"], "static_permittivity_in_r2SCAN_xx_yy_zz": [4.4, 4.4, 4.6], "supercells": {"small": {"atoms": 72, "nearest_image_Å": 10.1}, "main": {"atoms": 144, "nearest_image_Å": 13, "matrix": [[-2, 1, 0], [-2, -3, 0], [2, 1, 2]], "k_point": [0.23, -0.23, -0.25]}, "large": {"atoms": 288, "nearest_image_Å": 16.9}}}, "notes_on_the_results": {"notes_with_values_in_HSE06_unless_they_name_another_method": ["Al_Si–B_Si(+1) has more of the host's atoms off their sites than at -2, so its further carriers may be held by the rearranged host as much as by the defect.", "Al_Si–B_Si(0) has more of the host's atoms off their sites than at -2, so its further carriers may be held by the rearranged host as much as by the defect.", "Al_Si–B_Si(+1) has a state in which atoms of the host have joined or left their sites to take the further holes, which isn't counted. It would lie under the less positive charges for a Fermi level below 1.26 eV. The state that is given lies 1.08 eV above it.", "Al_Si–B_Si(+2) has a state in which atoms of the host have joined or left their sites to take the further holes, which isn't counted. It would lie under the less positive charges for a Fermi level below 0.24 eV.", "B_Si(+2) has a state in which atoms of the host have joined or left their sites to take the further holes, which isn't counted. It would lie under the less positive charges for a Fermi level below 0.50 eV."]}, "run_times": ["search of many r²SCAN relaxations, four at a time, in the small cell, 9 runs (72 atoms): 608 to 1,144 s each on 16 vCPUs (AMD EPYC).", "r²SCAN relaxation, in the main cell, 48 runs: 29 to 293 s each on 8 vCPUs (AMD EPYC, Intel Xeon).", "HSE06 band edges, in the primitive cell (9 atoms): 14 s on 32 vCPUs (AMD EPYC).", "r²SCAN band edges, in the primitive cell, 2 runs (9 atoms): 5 to 16 s each on 32 vCPUs (AMD EPYC).", "HSE06 relaxation, in the main cell, 30 runs: 5 to 22 s each on one H100.", "r²SCAN relaxation, in the large cell: 27 s on 32 vCPUs (AMD EPYC).", "r²SCAN relaxation, in the large cell, 4 runs: 6 to 10 s each on one H100.", "PBE0 relaxation, in the main cell, 5 runs: 5 to 10 s each on one H100.", "PBE0 band edges, in the primitive cell (9 atoms): 12 s on 32 vCPUs (AMD EPYC)."]}